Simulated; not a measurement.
{"formula": "CaYRh2Zn", "space_group": "Imm2", "property": "surface energy and work function", "of": {"face": "(1 0 1)", "terminations": ["Y, with 2 Rh at 1.10 Å beneath it as cut", "Zn, with Ca at 0.76 Å beneath it as cut"]}, "method": {"name": "r²SCAN on a slab", "program": "dft", "known_error": "In our r²SCAN tests, work functions were 0.2 eV too low on average and up to 0.7 (37 faces of 16 crystals), and five elements' mean surface energies within 21% of measurement; compounds' are untested."}, "notes": ["The surface stress is rough: in our test on one face of a metal, it went from 0.8 to 1.9 N/m with the mesh and the thickness.", "The cut breaks 11.1 Ca–Y (3.38 to 3.64 Å), 11.1 Y–Zn (3.25 to 3.34 Å), 7.4 Ca–Rh (3.00 Å), 7.4 Rh–Zn (2.55 Å), 7.4 Y–Rh (2.96 Å) and 3.7 Ca–Zn (3.18 Å) bonds per nm², for the two new faces together.", "The slab's two sides differ, so its energy and stress are their means, and any pair of numbers is in the order of the terminations.", "The slab is bare and stoichiometric. A learned potential (PET-OMat) chose its cut and starting positions, from which r²SCAN relaxed it, with its middle held. A reconstruction may have been missed, and no other thickness was tried."], "structure": {"cell": {"a": 4.076, "b": 5.818, "c": 8.354}, "sites": [["Ca", "2a", 0, 0, 0], ["Y", "2a", 0, 0, 0.4048], ["Rh", "4d", 0, 0.2647, 0.7061], ["Zn", "2b", 0, 0.5, 0.2073]], "relaxed_in": "r²SCAN", "starting_structure": "a calculated one from the Open Quantum Materials Database", "slab": {"atoms": 20, "thickness_A": 14.7, "surface_cell": {"a": 5.48, "b": 5.48, "gamma": 115.9}}}, "values": {"mean_surface_energy_J_per_m2": 1.33, "work_function_eV": [2.63, 3.34], "mean_tensile_surface_stress_averaged_over_directions_N_per_m": 1.8, "outer_atoms_move_out_from_slab_middle_A": [{"Y": -0.14}, {"Zn": -0.2}]}, "ground_state": {"method": "r²SCAN", "program": "dft", "energy_above_hull_meV_per_atom": 0, "magnetic_order": "none"}, "notes_on_the_results": {"notes": ["Another cut of this face gives 1.3 J/m², as the mean of its two sides."]}, "run_times": {"this_property": ["The learned potential PET-OMat, first guess at the structure, which DFT may not use (5 atoms): 11 s on 4 vCPUs (AMD EPYC).", "The learned potential PET-OMat, screening and relaxations of candidate slabs, 3 runs (at most 112 atoms): from 25 s (1 face) to 98 s (12 faces) on 16 vCPUs (AMD EPYC), summing to 2.5 min.", "r²SCAN relaxation in a fixed cell, 5 runs (cell with vacuum): from 27 s (15 atoms, 81 k-points, 4 steps) to 2.0 min (30 atoms, 36 k-points, 5 steps) on 16 vCPUs (Intel Xeon), summing to 5.1 min.", "r²SCAN single point, 7 runs: from 19 s (5 atoms, 14×14×14 k-mesh) to 2.2 min (30 atoms, 84 k-points, cell with vacuum) on 16 vCPUs (Intel Xeon), summing to 7.4 min.", "r²SCAN single point, 2 runs (5 atoms): 57 s (1,800 k-points) and 2.6 min (2,240 k-points) on 4 vCPUs (Intel Xeon).", "Together these used 4.3 vCPU-hours.", "These runs were for 5 cuts of its faces together."]}}